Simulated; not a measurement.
{"formula": "GaAsO4", "space_group": "C222_1", "property": "infrared spectrum", "method": {"name": "r²SCAN, from the harmonic vibrations at Γ and the Born charges", "program": "dft", "known_error": "In our tests of r²SCAN on 200 measured infrared and Raman lines of 41 crystals, half of the frequencies were within 1.6% and nine in ten within 7%, soft ones worst, but no intensity was compared with a measurement."}, "notes": ["By symmetry, the optical modes are 8A, seen in Raman spectra alone; and 9B1 + 8B2 + 8B3, seen in both Raman and infrared spectra.", "Only a few kinds of bond are examined in naming a mode's motion, so it may also stretch others.", "The lines are at their harmonic, transverse frequencies. Stability away from Γ wasn't calculated. Intensities are areas, averaged over directions and for a mole of the formula as it's written. A relative one has the largest as 100, and is null where symmetry forbids the line. Brackets give the direction of the field that is absorbed. Only the main shares of the kinetic energy are given.", "The remaining notes are on the crystal's structure and ground state.", "A real form can lie above another if it is made at high pressure or temperature. DFT can also misrank two forms, as r²SCAN puts rutile above anatase, and hcp Co above bcc.", "The gap in r²SCAN is typically 20 to 30% too narrow, by our tests."], "caution": "Some of these results are doubtful; see the notes after them.", "structure": {"cell": {"a": 7.045, "b": 7.067, "c": 7.144}, "sites": [["Ga", "4a", 0.1755, 0, 0], ["As", "4b", 0, 0.3291, 0.25], ["O", "8c", 0.0215, 0.2025, 0.0515], ["O", "8c", 0.1922, 0.4671, 0.282]], "relaxed_in": "r²SCAN", "starting_structure": "a calculated one from the Materials Project"}, "values": {"infrared_active_lines": 25, "strongest_line_cm-1": 855, "its_intensity_km_per_mol": 738, "total_intensity_km_per_mol": 3236, "highest_polar_longitudinal_frequency_cm-1": 967, "lines": [{"frequency_cm-1": 67, "symmetry": "B1 (∥ c)", "relative_intensity": 0, "raman_active": true, "kinetic_energy": "O 52%, Ga 26%, As 22%"}, {"frequency_cm-1": 100, "symmetry": "B1 (∥ c)", "relative_intensity": 0, "raman_active": true, "kinetic_energy": "O 72%"}, {"frequency_cm-1": 125, "symmetry": "B3 (∥ a)", "relative_intensity": 2, "raman_active": true, "kinetic_energy": "O 56%, As 40%"}, {"frequency_cm-1": 126, "symmetry": "A", "relative_intensity": null, "raman_active": true, "kinetic_energy": "As 41%, Ga 38%, O 21%"}, {"frequency_cm-1": 144, "symmetry": "B2 (∥ b)", "relative_intensity": 0, "raman_active": true, "kinetic_energy": "O 50%, Ga 49%"}, {"frequency_cm-1": 153, "symmetry": "B3 (∥ a)", "relative_intensity": 0, "raman_active": true, "kinetic_energy": "O 99%"}, {"frequency_cm-1": 176, "symmetry": "B1 (∥ c)", "relative_intensity": 5, "raman_active": true, "kinetic_energy": "O 59%, Ga 27%"}, {"frequency_cm-1": 207, "symmetry": "A", "relative_intensity": null, "raman_active": true, "kinetic_energy": "O 63%, Ga 31%"}, {"frequency_cm-1": 231, "symmetry": "B2 (∥ b)", "relative_intensity": 17, "raman_active": true, "kinetic_energy": "O 56%, Ga 42%"}, {"frequency_cm-1": 245, "symmetry": "B1 (∥ c)", "relative_intensity": 0, "raman_active": true, "kinetic_energy": "Ga 41%, O 30%, As 29%"}, {"frequency_cm-1": 249, "symmetry": "B2 (∥ b)", "relative_intensity": 1, "raman_active": true, "kinetic_energy": "O 92%"}, {"frequency_cm-1": 258, "symmetry": "A", "relative_intensity": null, "raman_active": true, "kinetic_energy": "O 96%"}, {"frequency_cm-1": 265, "symmetry": "B3 (∥ a)", "relative_intensity": 24, "raman_active": true, "kinetic_energy": "O 43%, Ga 32%, As 24%"}, {"frequency_cm-1": 298, "symmetry": "B3 (∥ a)", "relative_intensity": 0, "raman_active": true, "kinetic_energy": "O 50%, As 31%, Ga 19%"}, {"frequency_cm-1": 317, "symmetry": "A", "relative_intensity": null, "raman_active": true, "kinetic_energy": "O 60%, As 27%"}, {"frequency_cm-1": 323, "symmetry": "B1 (∥ c)", "relative_intensity": 2, "raman_active": true, "kinetic_energy": "O 56%, As 22%, Ga 22%"}, {"frequency_cm-1": 328, "symmetry": "B2 (∥ b)", "relative_intensity": 7, "raman_active": true, "kinetic_energy": "As 39%, O 38%, Ga 23%"}, {"frequency_cm-1": 423, "symmetry": "A", "relative_intensity": null, "raman_active": true, "kinetic_energy": "O 96%"}, {"frequency_cm-1": 449, "symmetry": "B2 (∥ b)", "relative_intensity": 21, "raman_active": true, "kinetic_energy": "O 78%, Ga 22%"}, {"frequency_cm-1": 465, "symmetry": "B3 (∥ a)", "relative_intensity": 18, "raman_active": true, "kinetic_energy": "O 74%, As 26%"}, {"frequency_cm-1": 516, "symmetry": "B1 (∥ c)", "relative_intensity": 5, "raman_active": true, "kinetic_energy": "O 57%, Ga 22%, As 21%"}, {"frequency_cm-1": 534, "symmetry": "A", "relative_intensity": null, "raman_active": true, "kinetic_energy": "O 77%"}, {"frequency_cm-1": 543, "symmetry": "B1 (∥ c)", "relative_intensity": 42, "raman_active": true, "kinetic_energy": "O 70%, As 17%"}, {"frequency_cm-1": 553, "symmetry": "B2 (∥ b)", "relative_intensity": 0, "raman_active": true, "kinetic_energy": "O 73%, Ga 17%"}, {"frequency_cm-1": 578, "symmetry": "B3 (∥ a)", "relative_intensity": 3, "raman_active": true, "kinetic_energy": "O 76%"}, {"frequency_cm-1": 848, "symmetry": "A", "relative_intensity": null, "raman_active": true, "kinetic_energy": "O 86%", "motion": "stretches As–O"}, {"frequency_cm-1": 853, "symmetry": "B3 (∥ a)", "relative_intensity": 98, "raman_active": true, "kinetic_energy": "O 86%", "motion": "stretches As–O"}, {"frequency_cm-1": 855, "symmetry": "B2 (∥ b)", "relative_intensity": 100, "raman_active": true, "kinetic_energy": "O 86%", "motion": "stretches As–O"}, {"frequency_cm-1": 855, "symmetry": "B1 (∥ c)", "relative_intensity": 2, "raman_active": true, "kinetic_energy": "O 86%", "motion": "stretches As–O"}, {"frequency_cm-1": 872, "symmetry": "B1 (∥ c)", "relative_intensity": 84, "raman_active": true, "kinetic_energy": "O 86%", "motion": "stretches As–O"}, {"frequency_cm-1": 918, "symmetry": "B2 (∥ b)", "relative_intensity": 2, "raman_active": true, "kinetic_energy": "O 96%", "motion": "stretches As–O"}, {"frequency_cm-1": 924, "symmetry": "A", "relative_intensity": null, "raman_active": true, "kinetic_energy": "O 100%", "motion": "stretches As–O"}, {"frequency_cm-1": 955, "symmetry": "B3 (∥ a)", "relative_intensity": 3, "raman_active": true, "kinetic_energy": "O 85%", "motion": "stretches As–O"}]}, "ground_state": {"method": "r²SCAN", "program": "dft", "energy_above_hull_meV_per_atom": 13, "magnetic_order": "none"}, "notes_on_the_results": {"notes": ["The second strongest line, at 853 cm⁻¹, is 98% as strong as the strongest, so a small error could make them change places.", "The Born charges, as means over directions and each element's atoms, are 2.98 for Ga, 3.49 for As and −1.62 for O. A line's dipole needn't follow from the mean Born charges, since their principal values run from −2.74 to −0.97 for O.", "The remaining notes are on the crystal's structure and ground state.", "The crystal lies 13 meV per atom above another structure of this formula, a measured one (COD 1518033) in space group P3_121."]}, "run_times": {"this_property": ["r²SCAN DFPT Γ-point phonons, permittivity and Born charges with their ground state (12 atoms, 72 k-points, further k-points of its own for the field's response): 74 s on 16 vCPUs (Intel Xeon)."]}}